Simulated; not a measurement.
{"formula": "Sr2CoUO6", "space_group": "P2_1/c", "property": "dielectric response", "method": {"name": "r²SCAN+U (U = 2.3 eV on Co and 1 eV on uranium) finite displacements for the vibrations and the Born charges, by forces and Berry phases, and HSE06 perturbation theory for the electronic permittivity, at 0 K, in its magnetic order", "program": "dft", "known_error": "In our tests of this method on magnetic insulators in which HSE06 gave a value, most of them with a U, the electronic permittivity was typically 5% from the measured one (12 crystals, whose mean errors reached 10%), and the static one typically 7% (15, many measured at room temperature, whose mean errors reached 21%)."}, "notes": ["Perturbation theory here doesn't take r²SCAN with spin, so the electronic permittivity is HSE06's, on the same structure.", "The indices and the reflectance, at normal incidence, hold well below the gap and above the vibrations, and the polarisability is by Clausius and Mossotti's relation. A single permittivity is a mean over directions, and the single index and the reflectance follow from the mean electronic permittivity. The principal indices are listed lowest first, and the birefringence is their spread.", "Tensors have x along a and y in the plane of a and b, and a Born tensor is that of the atom at its site's listed position, with a row for each direction of the field. An element's sites are numbered in the structure's order.", "The listed frequencies are harmonic, at Γ and transverse, with each degenerate set given once. Stability away from Γ wasn't calculated.", "The values leave out spin–orbit coupling.", "The remaining notes are on the crystal's structure and ground state.", "In our tests on oxides, the gap in r²SCAN with a U missed measured ones by 0.5 eV on average, and was about as often too wide as too narrow.", "With spin–orbit coupling a gap in r²SCAN+U is usually too narrow, so it needn't be nearer the real one than the gap without.", "r²SCAN+U can choose the wrong magnetic order, or give one to a crystal that really has none."], "values": {"static_permittivity": 14.1, "electronic_permittivity": 4.16, "ionic_permittivity": 9.92, "refractive_index": 2.04, "principal_refractive_indices": [2.033, 2.037, 2.045], "birefringence": 0.013, "reflectance_below_the_gap": 0.117, "electronic_polarisability_Å3_per_formula_unit": 16.9, "static_permittivity_tensor": [[13.3, 0, 0.2], [0, 14.6, 0], [0.2, 0, 14.4]], "electronic_permittivity_tensor": [[4.17, 0, 0.02], [0, 4.15, 0], [0.02, 0, 4.15]], "born_charges_e": [{"site": "Sr", "mean": 2.52, "tensor": [[2.58, 0.12, 0.11], [0.16, 2.51, 0.01], [-0.08, 0.11, 2.48]]}, {"site": "Co", "mean": 2.68, "tensor": [[2.62, 0.2, -0.3], [-0.19, 2.77, -0.04], [0.3, 0.02, 2.66]]}, {"site": "U", "mean": 5.43, "tensor": [[5.48, 0.17, 0.3], [-0.07, 5.36, -0.12], [-0.15, -0.12, 5.47]]}, {"site": "O1", "mean": -2.19, "tensor": [[-2.8, 1.02, -0.22], [1.09, -2.3, 0.16], [-0.21, 0.09, -1.48]]}, {"site": "O2", "mean": -2.2, "tensor": [[-2.27, -1.08, -0.24], [-1.05, -2.85, -0.36], [-0.21, -0.28, -1.47]]}, {"site": "O3", "mean": -2.19, "tensor": [[-1.55, 0.03, 0.34], [0.09, -1.41, 0.16], [0.43, 0.15, -3.6]]}], "infrared_active_frequencies_cm-1": [75, 84, 106, 127, 130, 135, 136, 148, 149, 181, 194, 208, 211, 218, 218, 242, 250, 262, 265, 284, 288, 300, 317, 327, 334, 337, 364, 535, 535, 542, 547, 548, 571], "permittivity_that_each_adds": [0.11, 0.13, 0.0, 0.26, 0.39, 1.24, 0.39, 0.77, 0.43, 0.18, 0.13, 0.33, 0.48, 0.01, 0.29, 0.0, 0.0, 0.24, 0.29, 0.12, 0.92, 0.0, 0.5, 0.62, 0.18, 0.04, 0.04, 0.62, 0.14, 0.58, 0.0, 0.46, 0.01], "other_optical_frequencies_cm-1": [97, 111, 114, 129, 131, 142, 149, 155, 171, 220, 249, 251, 285, 310, 343, 359, 366, 367, 377, 394, 417, 617, 709, 727], "highest_polar_longitudinal_frequency_cm-1": 684}, "structure": {"cell": {"a": 5.793, "b": 5.839, "c": 10.008, "beta": 125.15}, "sites": [["Sr", "4e", 0.2402, 0.0365, 0.7486], ["Co", "2a", 0, 0, 0], ["U", "2d", 0.5, 0, 0.5], ["O", "4e", 0.1773, 0.2111, 0.4618], ["O", "4e", 0.2476, 0.7164, 0.4578], ["O", "4e", 0.3285, 0.0203, 0.252]], "relaxed_in": "r²SCAN+U (U = 2.3 eV on Co and 1 eV on uranium)", "starting_structure": "a calculated one from the Materials Project"}, "ground_state": {"method": "r²SCAN+U", "program": "dft", "energy_above_hull_meV_per_atom": 12, "magnetic_order": "antiferromagnetic"}, "notes_on_the_results": {"notes": ["Of the 9.92 that the ions add to the mean permittivity, 1.24 comes from the vibration at 135 cm⁻¹ (kinetic energy 65% Sr and 20% U) and 0.92 from that at 288 cm⁻¹ (77% O and 16% U). The lowest vibration that adds 0.1 or more is at 75 cm⁻¹ (46% U, 41% Sr and 12% O), and adds 0.11. The polar vibrations' mean frequency, weighted by what each adds and taken over inverse squares, is 184 cm⁻¹.", "The lowest optical vibration's kinetic energy is 46% U, 41% Sr and 12% O, and the highest one's 100% O.", "The structure's symmetry forbids piezoelectricity.", "For comparison, the crystal was relaxed again and calculated wholly in PBEsol, with a U of 3.32 eV on Co. Its volume there is 2.0% smaller. Its gap on the k-mesh is then 1.38 eV. That gives a mean electronic permittivity of 5.05 and a static one of 15.2, with the lowest vibration at 72 cm⁻¹. That relaxation, and any run in PBEsol with phonons or Berry phases, count in this record's times, but not in its values."]}, "run_times": {"this_property": ["r²SCAN+U finite-difference Γ-point phonons with their ground state (20 atoms, 60 k-points, spin-polarised): 1.7 h on 16 vCPUs (Intel Xeon).", "r²SCAN+U single point with Berry-phase polarisation, 31 runs (20 atoms, 100 k-points, spin-polarised): 2.0 to 5.5 min each on 16 vCPUs (Intel Xeon), summing to 1.9 h.", "HSE06 single point (20 atoms, 18 k-points, spin-polarised): 7.7 min on 16 vCPUs (Intel Xeon).", "HSE06 DFPT permittivity and Born charges with their ground state (20 atoms, 18 k-points, spin-polarised): 11 min on 32 vCPUs (Intel Xeon).", "PBEsol+U single point, 4 runs (20 atoms, spin-polarised): from 17 s (24 k-points, light settings) to 2.5 min (36 k-points) on 4 vCPUs (AMD EPYC), summing to 3.7 min.", "PBEsol+U single point (20 atoms, 150 k-points, spin-polarised): 42 s on 16 vCPUs (AMD EPYC).", "PBEsol+U search for the lowest filling of the orbitals, 2 runs (20 atoms, 8 k-points, spin-polarised, light settings): 12 s to 2.0 min each on 4 vCPUs (AMD EPYC).", "PBEsol+U relaxation (20 atoms, 36 k-points, spin-polarised, 5 steps): 51 s on 16 vCPUs (AMD EPYC).", "PBEsol+U single point with band energies, 2 runs (20 atoms, 150 k-points, spin-polarised): 37 s (bands at 45 k-points) and 46 s (bands at 148 k-points) on 16 vCPUs (AMD EPYC).", "PBEsol+U DFPT Γ-point phonons, permittivity and Born charges with their ground state (20 atoms, 96 k-points, 384-point k-mesh for the field's response in a reduced basis, spin-polarised): 52 min on 32 vCPUs (Intel Xeon).", "Together these used 94 vCPU-hours."]}}